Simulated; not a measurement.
{"formula": "LiRuF4", "space_group": "P2_1/c", "property": "electric field gradients and quadrupole couplings", "method": {"name": "r²SCAN", "program": "dft", "known_error": "In our tests on 74 crystals, none a known magnet or with a U, 83 quadrupole couplings lay typically 10% from the measured ones, but small ones can be far off, and in four salts with nearly degenerate d orbitals Fe's Mössbauer splittings were mostly 1.6 to 3 times too large."}, "notes": ["The gradients are for atoms at rest. Vzz is the tensor's principal value of largest size. A coupling is the size of eQVzz/h, for the isotope's tabulated quadrupole moment Q (Stone, IAEA, INDC(NDS)-0833, 2021). A site's number counts its element's sites in the structure's order.", "The gradients are those of the magnetic state, whose order, uneven filling of the orbitals or slight distortion can give a site a gradient or an asymmetry that the structure's symmetry forbids. Where it makes a site's atoms differ, the largest is given. An NQR line leaves out the hyperfine field of that order, which would split it.", "The remaining notes are on the crystal's structure and ground state.", "r²SCAN can choose the wrong magnetic order, or give one to a crystal that really has none."], "caution": "The crystal's structure or ground state is in some doubt; see the notes after the results.", "structure": {"cell": {"a": 5.51, "b": 4.726, "c": 5.549, "beta": 112.4}, "sites": [["Li", "2a", 0, 0, 0], ["Ru", "2d", 0.5, 0, 0.5], ["F", "4e", 0.1521, 0.1788, 0.3573], ["F", "4e", 0.3592, 0.6784, 0.6365]], "relaxed_in": "r²SCAN", "starting_structure": "a calculated one from the Alexandria database"}, "values": {"sites": {"Li": {"Vzz_1e21_V_per_m2": 0.117, "asymmetry": 0.21, "Vzz_axis": "towards a neighbouring F", "isotope": "7Li", "quadrupole_coupling_size_MHz": 0.113, "highest_NQR_line_MHz": 0.057}, "Ru": {"Vzz_1e21_V_per_m2": -15.4, "asymmetry": 0.63, "isotope": "101Ru", "quadrupole_coupling_size_MHz": 171, "highest_NQR_line_MHz": 48.2}, "F1": {"Vzz_1e21_V_per_m2": 12.4, "asymmetry": 0.11}, "F2": {"Vzz_1e21_V_per_m2": 13.1, "asymmetry": 0.64}}}, "ground_state": {"method": "r²SCAN", "program": "dft", "energy_above_hull_meV_per_atom": 34, "magnetic_order": "ferromagnetic", "kind_of_order_is_decided_in_this_method": false}, "notes_on_the_results": {"notes": ["The remaining notes are on the crystal's structure and ground state.", "The magnetic order is undecided, since the lowest states are too close to rank with confidence.", "Without a U, the gap in r²SCAN of a compound with moments on an open d shell can be several times too narrow.", "The ground state leaves out spin–orbit coupling, which is strong on Ru, and can change or remove the moments, and with them the order and any gap."]}, "run_times": {"this_property": ["r²SCAN single point with electric field gradients (12 atoms, 288 k-points, spin-polarised): 17 s on 16 vCPUs (Intel Xeon)."]}}